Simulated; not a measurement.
{"material": "amorphous N₃₄H₃₃Si₃₃ at 2.210 g/cm³", "family": "covalent amorphous films", "design": {"base": "Si", "second": "H", "second_percent": 33, "third": "N", "third_percent": 34, "fourth": null, "fourth_percent": 0, "packing": 86}, "nominal_atomic_percent": {"H": 33.0, "N": 34.0, "Si": 33.0}, "method": "One cell of this glass, which learned potentials quenched from the melt and DFT then relaxed. One cell's values scatter about the glass's. Springs hindered gas molecules from forming while it was hot, and where there is Si they also hinder any O from bonding to C or H. The density is an input. So fast a quench leaves far more dangling bonds than a real film has, and the composition may really crystallise or unmix. VASP then calculated the cells in r²SCAN+rVV10 at one k-point, without spin. A cell counts as relaxed if no force is over 0.15 eV/Å. A learned potential proposes how the ions follow a strain or a field, and directions in which it slides are pinned. That can leave one cell's modulus a fifth too high. The moduli are Voigt's averages, an upper bound. Neighbours are counted within 0.4 Å of the sum of their covalent radii but not across four-membered rings, and their means are over the atoms other than hydrogen. The mean bond length averages each kind of bond's median, and leaves out bonds to hydrogen. The formation energy is from the elements' crystals and molecules, whose runs had their own cutoff and k-meshes, with no correction. The electrons' responses are plain r²SCAN's. The spectrum is of independent electrons on a finer mesh, with the empty bands raised by HSE06's shift. The index is at 633 nm, from ε∞ in a finite field, with that spectrum's dispersion. A defect's absorption can pull a cell's index below √ε∞.", "check_against_measurements": {"summary": "Against measurements on deposited films, at their measured densities, this method's mean error, and its root-mean-square error in a change, were: Young's modulus 15% high and 31% (9 cases, and 4 with no value); index 31% high and 76% (10 cases, and 7 with no value); dielectric constant κ 4% low and 23% (13 cases, and 1 with no value). Over amorphous materials of all sorts, they were 1% high and 2% for 50 bond lengths, and 1% high and 13% for 53 coordination numbers. The index did no better than predicting no change. No formation energy or thermal conductivity was compared.", "properties": {"Young's modulus": {"bar": "missed, with an error in a change of 31%, against a bar of 22% and 143% for predicting no change", "least_change_taken_as_resolved": "37%"}, "dielectric constant κ": {"bar": "missed, with an error in a change of 23%, against a bar of 15% and 40% for predicting no change", "least_change_taken_as_resolved": "27%"}, "mean bond length": {"bar": "missed, with an error in a change of 2.7% among films, against a bar of 2% and 22% for predicting no change", "least_change_taken_as_resolved": "4%"}, "mean coordination number": {"bar": "missed, with an error in a change of 13% (15% among films), against a bar of 10% and 69% for predicting no change", "least_change_taken_as_resolved": "17%"}}, "failed": {"refractive index": "an error in a change of 76%, against a bar of 3.5% and 18% for predicting no change"}}, "atoms_in_the_cell": {"H": 43, "N": 43, "Si": 43}, "density_g_per_cm3": 2.21, "youngs_modulus_gpa": 107.609, "mean_coordination": 3.488, "mean_bond_length_angstrom": 1.743, "formation_energy_ev_per_atom": -0.666, "pressure_gpa": 0.407, "static_dielectric_constant": 6.01, "refractive_index": 1.912, "bulk_modulus_gpa": 72.038, "shear_modulus_gpa": 43.008, "electronic_dielectric_constant": 3.608, "hse06_gap_between_levels_at_gamma_ev": 1.676, "failures": [], "structure_from_the_learned_potential": {"cubic_cell_side_angstrom": 11.167, "positions_angstrom": {"H": [[2.714, 2.203, 9.478], [5.739, 6.457, 2.396], [6.04, 4.653, 7.413], [3.993, 10.283, 9.15], [1.658, 10.025, 7.471], [3.969, 9.749, 6.783], [7.203, 1.327, 4.724], [7.067, 6.429, 9.671], [3.059, 5.104, 7.389], [9.907, 6.157, 5.672], [2.835, 8.061, 7.468], [4.676, 2.791, 6.779], [10.117, 2.268, 0.214], [4.213, 4.536, 2.45], [6.182, 0.247, 10.299], [1.706, 7.44, 2.318], [0.372, 4.179, 1.445], [5.494, 7.068, 7.173], [2.592, 2.161, 2.379], [8.518, 10.262, 3.421], [3.314, 0.635, 4.977], [10.765, 7.787, 8.286], [2.819, 4.306, 4.727], [10.32, 9.959, 2.274], [8.848, 8.54, 2.467], [3.946, 0.861, 7.481], [1.214, 2.55, 0.92], [2.833, 7.634, 9.44], [0.545, 4.018, 10.661], [3.814, 7.324, 5.412], [5.666, 5.983, 5.022], [7.346, 6.882, 3.585], [5.354, 9.176, 0.621], [7.676, 8.152, 0.358], [5.874, 8.543, 9.207], [10.929, 8.862, 6.565], [6.334, 8.268, 5.226], [3.922, 2.511, 0.396], [4.838, 6.45, 9.547], [3.548, 6.356, 3.282], [0.771, 2.724, 8.762], [1.916, 0.69, 8.933], [7.467, 8.429, 7.365]], "N": [[10.739, 7.788, 4.187], [9.688, 6.198, 10.166], [3.827, 11.095, 4.448], [1.912, 9.048, 5.086], [8.155, 4.392, 5.423], [10.853, 10.508, 9.126], [0.246, 1.028, 6.932], [8.255, 9.66, 9.45], [5.17, 1.846, 2.847], [3.77, 8.911, 2.758], [8.099, 10.761, 0.779], [10.225, 6.384, 1.814], [8.235, 6.393, 3.656], [6.05, 10.508, 2.778], [3.68, 0.009, 1.194], [1.356, 6.544, 6.067], [0.738, 5.437, 8.539], [1.564, 10.49, 2.791], [9.376, 1.897, 5.117], [6.503, 0.756, 5.216], [6.755, 4.094, 2.783], [9.661, 3.055, 7.621], [7.898, 1.49, 2.844], [1.002, 6.633, 10.961], [0.644, 0.191, 0.408], [10.691, 1.346, 2.622], [8.969, 5.871, 7.841], [10.68, 10.611, 4.729], [9.41, 3.84, 2.964], [3.018, 4.714, 10.279], [5.24, 3.099, 9.362], [8.827, 0.008, 7.049], [3.622, 7.039, 0.623], [5.588, 4.862, 0.309], [6.818, 2.306, 0.485], [0.517, 5.057, 3.878], [6.19, 10.687, 7.758], [8.555, 1.187, 9.612], [0.988, 3.764, 6.36], [7.263, 2.321, 7.327], [1.791, 9.288, 11.148], [7.808, 3.969, 9.651], [10.2, 8.758, 0.111]], "Si": [[8.264, 5.629, 9.404], [10.1, 0.53, 5.925], [7.403, 0.815, 10.889], [8.536, 9.27, 11.11], [1.47, 3.58, 4.595], [6.394, 3.599, 10.595], [2.574, 7.778, 6.054], [5.536, 5.042, 2.052], [6.663, 2.465, 2.213], [8.453, 2.644, 8.747], [10.543, 7.013, 0.239], [3.176, 7.356, 2.287], [9.21, 10.92, 8.764], [10.459, 6.388, 8.6], [1.611, 5.166, 7.09], [0.195, 9.927, 10.704], [6.922, 9.256, 8.454], [6.311, 6.967, 5.942], [2.771, 9.861, 3.838], [0.946, 11.14, 8.104], [0.19, 2.695, 7.419], [0.2, 6.343, 4.862], [5.736, 3.241, 7.68], [4.803, 9.894, 1.764], [9.52, 7.384, 3.012], [8.097, 4.674, 3.682], [3.658, 3.146, 10.052], [4.448, 10.682, 7.804], [0.042, 1.676, 0.992], [11.084, 10.901, 3.072], [2.026, 10.582, 1.123], [9.417, 2.166, 3.37], [7.145, 0.534, 6.792], [7.696, 10.959, 2.453], [8.398, 5.937, 6.239], [2.32, 7.716, 10.817], [3.826, 1.6, 1.828], [5.374, 0.44, 3.949], [1.315, 5.135, 10.139], [10.756, 4.835, 2.459], [8.659, 3.0, 6.221], [4.302, 5.825, 10.761], [0.161, 9.094, 5.173]]}}, "structure_relaxed_by_dft": {"cubic_cell_side_angstrom": 11.167, "positions_angstrom": {"H": [[2.989, 3.075, 8.142], [5.726, 6.437, 2.364], [6.211, 4.696, 7.364], [4.15, 10.703, 9.443], [1.581, 9.991, 7.468], [3.845, 9.784, 7.231], [7.277, 1.216, 4.698], [7.018, 6.407, 9.698], [3.049, 5.216, 7.34], [9.833, 6.236, 5.696], [2.832, 8.061, 7.453], [4.776, 2.915, 6.606], [10.222, 2.332, 0.22], [4.19, 4.541, 2.519], [6.181, 0.165, 10.298], [1.67, 7.482, 2.285], [0.35, 4.158, 1.423], [5.52, 7.112, 7.105], [2.592, 1.849, 2.714], [8.571, 10.233, 3.418], [3.424, 0.429, 5.181], [10.696, 7.779, 8.226], [2.716, 4.388, 4.798], [10.339, 9.953, 2.301], [8.795, 8.547, 2.465], [4.059, 0.989, 7.474], [1.33, 2.572, 1.037], [2.845, 7.685, 9.397], [0.476, 4.065, 10.681], [3.789, 7.275, 5.382], [5.69, 6.047, 4.947], [7.31, 6.822, 3.443], [5.377, 9.131, 0.626], [7.671, 8.125, 0.351], [5.861, 8.556, 9.227], [10.896, 8.854, 6.566], [6.441, 8.32, 5.188], [3.96, 2.66, 0.891], [4.858, 6.421, 9.554], [3.474, 6.293, 3.236], [0.743, 2.709, 8.846], [1.99, 0.699, 8.937], [7.463, 8.416, 7.374]], "N": [[10.693, 7.796, 4.176], [9.647, 6.213, 10.165], [3.898, 10.95, 4.547], [1.893, 8.997, 5.063], [8.153, 4.365, 5.408], [10.865, 10.554, 9.177], [0.257, 1.043, 6.967], [8.266, 9.647, 9.449], [5.205, 1.769, 2.968], [3.782, 8.863, 2.747], [8.098, 10.738, 0.786], [10.204, 6.383, 1.798], [8.206, 6.371, 3.628], [6.079, 10.453, 2.796], [3.729, 11.167, 1.252], [1.298, 6.554, 6.071], [0.682, 5.439, 8.526], [1.596, 10.464, 2.799], [9.398, 1.895, 5.121], [6.586, 0.67, 5.225], [6.736, 4.069, 2.758], [9.648, 3.041, 7.643], [7.922, 1.466, 2.837], [0.977, 6.667, 10.908], [0.683, 0.203, 0.459], [10.71, 1.344, 2.62], [8.915, 5.829, 7.858], [10.711, 10.626, 4.736], [9.396, 3.822, 2.953], [2.962, 4.7, 10.167], [5.227, 3.106, 9.26], [8.858, 0.001, 7.066], [3.583, 6.985, 0.592], [5.526, 4.807, 0.303], [6.748, 2.247, 0.498], [0.46, 5.059, 3.871], [6.219, 10.693, 7.784], [8.532, 1.169, 9.623], [0.916, 3.785, 6.371], [7.277, 2.311, 7.321], [1.803, 9.296, 11.157], [7.775, 3.931, 9.703], [10.203, 8.772, 0.117]], "Si": [[8.213, 5.591, 9.439], [10.13, 0.539, 5.94], [7.37, 0.787, 10.896], [8.532, 9.255, 11.111], [1.432, 3.558, 4.626], [6.269, 3.527, 10.566], [2.558, 7.745, 6.046], [5.498, 5.009, 2.026], [6.633, 2.414, 2.238], [8.427, 2.639, 8.768], [10.538, 7.023, 0.221], [3.148, 7.327, 2.247], [9.223, 10.923, 8.786], [10.412, 6.381, 8.592], [1.594, 5.169, 7.099], [0.215, 9.955, 10.75], [6.92, 9.252, 8.466], [6.352, 7.007, 5.882], [2.796, 9.813, 3.839], [0.971, 11.155, 8.132], [0.192, 2.713, 7.479], [0.217, 6.37, 4.819], [5.749, 3.306, 7.638], [4.817, 9.872, 1.767], [9.482, 7.381, 2.991], [8.068, 4.645, 3.663], [3.374, 2.919, 9.623], [4.493, 10.847, 8.013], [0.138, 1.718, 1.017], [11.131, 10.91, 3.068], [2.093, 10.593, 1.132], [9.43, 2.151, 3.367], [7.179, 0.53, 6.814], [7.714, 10.927, 2.466], [8.385, 5.894, 6.244], [2.325, 7.72, 10.779], [3.822, 1.631, 1.933], [5.409, 0.371, 3.998], [1.311, 5.132, 10.122], [10.726, 4.824, 2.437], [8.662, 2.98, 6.234], [4.231, 5.725, 10.696], [0.147, 9.092, 5.176]]}}, "run_times": ["melt and quenches on learned NEPs in LAMMPS, and an anneal on PET-MAD-S 1.6, 6 runs (129 to 131 atoms): 5,701 to 7,152 s each on 4 vCPUs (AMD EPYC).", "r²SCAN+rVV10 relaxation in VASP, 6 runs (129 to 131 atoms): 1,120 to 1,937 s each on 16 vCPUs (AMD EPYC).", "r²SCAN response to a field in VASP, 4 runs (129 to 131 atoms): 1,012 to 2,135 s each on 16 vCPUs (AMD EPYC).", "r²SCAN+rVV10 force constants in VASP, 3 runs (129 to 131 atoms): 643 to 1,249 s each on 16 vCPUs (AMD EPYC, Intel Xeon).", "r²SCAN+rVV10 elastic constants in VASP, 6 runs (129 to 131 atoms): 1,106 to 1,511 s each on 16 vCPUs (AMD EPYC).", "HSE06 levels in VASP, 4 runs (129 to 131 atoms): 97 to 163 s each on 16 vCPUs (AMD EPYC, Intel Xeon).", "r²SCAN optical spectrum in VASP, 4 runs (129 to 131 atoms): 473 to 687 s each on 16 vCPUs (AMD EPYC).", "r²SCAN+rVV10 force constants in VASP, with no result: 465 s on 16 vCPUs (AMD EPYC)."]}